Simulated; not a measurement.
{"formula": "Ta3N5", "space_group": "Cmcm", "property": "a dopant's or impurity's charge states, levels and formation energy", "of": {"defect": "Sr on Ta's site", "site": ["Ta", "4c", 0, 0.1966, 0.25]}, "series": ["Guests on Ta's site in Ta3N5 (Cmcm)", "Sr on Ta's site in different crystals"], "results": {"r²SCAN": {"method": {"name": "r²SCAN supercell at one k-point, searched from several starting structures in PBEsol, corrected for its size, and set against HSE06's band edges, with the energies of the states that are stable or nearly so from a larger supercell of 160 atoms", "program": "VASP 6.6.1 for the supercells and the alignment of the band edges, and our DFT code for the host's permittivities, gap in HSE06 and competing phases, with our own scripts for the search, the relaxations and the size correction", "known_error": "As it's run here, against 16 measured levels of s and p elements on a site (12 in Si or Ge), this method was 0.09 eV off on average, or 7% of the gap (34% at worst), where guessing mid-gap is 31% off. That passed our mark. It gave no value for 2 more. The tests of the method as it's run here weren't blind: the calculation, and our rules for which values count, were refined after results on those cases had been seen, though nothing was fitted to them. Formation energies were checked only for 8 interstitial 3d metals in Si, and were 0.43 eV (16%) from measured ones on average, and mostly too low.", "formation_energies": "They are VASP's, all lowered by 0.04 eV, which is our DFT code's difference from it on single points at a charge of −3, each with its own elements. That is because VASP's PAW files here are lighter."}, "values": {"host_band_gap_in_HSE06_eV": 2.27, "stable_charges": null, "transition_levels": [{"charges": "+1/0", "above_valence_band_eV": 0.36, "below_conduction_band_eV": 1.91}, {"charges": "0/-1", "above_valence_band_eV": null, "below_conduction_band_eV": null}, {"charges": "-1/-3", "above_valence_band_eV": null, "below_conduction_band_eV": null}], "formation_energy_with_fermi_level_at_valence_band_top_eV": {"+1": 4.96, "0": 5.32, "-1": null, "-3": 8.58}, "formation_energy_with_fermi_level_in_mid_gap_eV": null, "growth_for_these_energies": {"chemical_potentials_from_elements_at_0_K_eV": {"Sr": -1.69, "Ta": -1.74}, "in_equilibrium_with": ["solid Ta₃N₄ (structure from our own calculations)", "solid Sr₂TaN₃ from the Materials Project"]}, "unpaired_electrons": {"+1": 0, "0": 1, "-1": 0, "-3": 0}}, "bader_charges": {"method": "Bader's partition of r²SCAN's density in our DFT code, on VASP's structures and spins, in units of e. They are usually much smaller than formal charges.", "by_the_cell's_charge": {"+1": {"guest": 1.53, "atom_that_it_replaces": 2.73, "nearest_neighbours": [{"element": "N", "count": 6, "mean_charge": -1.59, "in_the_perfect_crystal": -1.63}]}, "0": {"guest": 1.51, "atom_that_it_replaces": 2.73, "nearest_neighbours": [{"element": "N", "count": 6, "mean_charge": -1.6, "in_the_perfect_crystal": -1.63}]}, "−3": {"guest": 1.46, "atom_that_it_replaces": 2.73, "nearest_neighbours": [{"element": "N", "count": 6, "mean_charge": -1.59, "in_the_perfect_crystal": -1.63}]}}}, "second_code": {"method": "Our DFT code repeated the stable states in r²SCAN as single points on VASP's structures and spins, with its own PAW files and its own energies of the elements. It then searched each for a lower electronic state, with the spin free and the atoms held. The structures, the band edges, any change in a larger supercell and any hydrogen-like estimate are taken from the first calculation, so those aren't checked.", "levels_above_valence_band": {"(+1/0)": {"VASP_eV": 0.36, "dft_eV": 0.42, "difference_as_percent_of_the_gap": 2.6}}, "search_by_charge": {"+1": "It found no state more than 0.05 eV lower.", "0": "It found no state more than 0.05 eV lower.", "−3": "It found no state more than 0.05 eV lower."}}}, "HSE06": {"method": {"name": "HSE06 supercell at one k-point, with the atoms relaxed from where r²SCAN left them after a search in PBEsol, and from its own state with a further hole, and corrected for its size, with r²SCAN's changes of energy in a larger supercell of 160 atoms", "program": "Our DFT code, after the semilocal runs in VASP 6.6.1, with our own scripts for the search, the relaxations and the size correction", "known_error": "As it's run here, against 18 measured levels of s and p elements on a site (13 in Si or Ge), this method was 0.08 eV off on average, or 9% of the gap (36% at worst), and mostly too high, where guessing mid-gap is 32% off. That passed our mark. The tests of the method as it's run here weren't blind: the calculation, and our rules for which values count, were refined after results on those cases had been seen, though nothing was fitted to them."}, "values": {"host_band_gap_eV": 2.27, "stable_charges": null, "transition_levels": [{"charges": "+1/0", "above_valence_band_eV": null, "below_conduction_band_eV": null}, {"charges": "0/-3", "above_valence_band_eV": null, "below_conduction_band_eV": null}]}}, "DD-RSH-CAM": {"method": {"name": "DD-RSH-CAM supercell at one k-point, with the atoms relaxed from where r²SCAN left them after a search in PBEsol, and from its own state with a further hole, and corrected for its size, with r²SCAN's changes of energy in a larger supercell of 160 atoms", "program": "Our DFT code, after the semilocal runs in VASP 6.6.1, with our own scripts for the search, the relaxations and the size correction", "known_error": "As it's run here, against 16 measured levels of s and p elements on a site (13 in Si or Ge), this method was 0.10 eV off on average, or 10% of the gap (42% at worst), and mostly too high, where guessing mid-gap is 31% off. That passed our mark. It gave no value for 2 more. The tests of the method as it's run here weren't blind: the calculation, and our rules for which values count, were refined after results on those cases had been seen, though nothing was fitted to them."}, "values": {"host_band_gap_eV": 2.31, "stable_charges": null, "transition_levels": [{"charges": "+1/0", "above_valence_band_eV": null, "below_conduction_band_eV": null}, {"charges": "0/-3", "above_valence_band_eV": null, "below_conduction_band_eV": null}]}}}, "agreement": "This defect has settled charges or levels only in r²SCAN, so no other functional confirms them.", "explaining_quantities": {"about": "These are for the first supercell, and the charges that came out stable, except those whose energy is only an estimate. Each functional relaxes from the last one's structure, and stops once it's predicted to gain under 8 meV more (16 in r²SCAN, after its first step), so distances may be a few hundredths of an Å off its own minimum, or still the last one's. One k-point can split bonds that should be equal, by as much as 6% for a soft centre in a narrow gap, and so a splitting of that size doesn't show a real distortion. A guest's move off its site may be false too. Orbitals are Kohn–Sham ones at the supercell's one k-point, which misses the band edges, and count from that functional's own valence-band top with no correction for the cell's charge, so they aren't transition levels. The nearest atoms needn't all be bonded.", "host_band_edges_on_r²SCAN's_structure_with_the_mean_potentials_aligned": {"r²SCAN": {"valence_band_top_eV": 0.0, "conduction_band_bottom_eV": 1.58}, "HSE06": {"valence_band_top_eV": -0.42, "conduction_band_bottom_eV": 1.85}}, "host_static_permittivity_in_r²SCAN_principal_values": [33.6, 38.1, 57.0], "r²SCAN": {"moments_and_shares": "within VASP's atomic spheres", "nearest_atoms_of_the_replaced_atom_Å": {"N": [2.04, 2.05, 2.05, 2.06, 2.14, 2.14]}, "by_charge": {"+1": {"is_settled": false, "nearest_atoms_Å": {"N": [2.39, 2.4, 2.45, 2.45, 2.56, 2.56]}, "guest_off_its_site_Å": 0.46, "largest_move_of_a_host_atom_Å": 0.81, "the_cell's_moment_μB": 0, "highest_filled_orbital": {"eV": -0.24, "percent_on_the_guest": 0}, "lowest_empty_orbital": {"eV": 1.19, "percent_on_the_guest": 1}}, "0": {"is_settled": false, "nearest_atoms_Å": {"N": [2.36, 2.36, 2.42, 2.42, 2.53, 2.53]}, "guest_off_its_site_Å": 0.38, "largest_move_of_a_host_atom_Å": 0.71, "the_cell's_moment_μB": 1, "moment_on_the_guest_μB": 0.0, "highest_filled_orbital": {"eV": 0.3, "percent_on_the_guest": 0}, "lowest_empty_orbital": {"eV": 1.47, "percent_on_the_guest": 0}}, "-3": {"is_settled": false, "no_atom_moved_in_this_functional": true, "nearest_atoms_Å": {"N": [2.24, 2.24, 2.36, 2.36, 2.43, 2.43]}, "guest_off_its_site_Å": 0.05, "largest_move_of_a_host_atom_Å": 0.36, "the_cell's_moment_μB": 0, "highest_filled_orbital": {"eV": -0.17, "percent_on_the_guest": 2}, "lowest_empty_orbital": {"eV": 2.11, "percent_on_the_guest": 0}}}}, "HSE06": {"moments_and_shares": "Hirshfeld's and Voronoi's, in our DFT code", "nearest_atoms_of_the_replaced_atom_Å": {"N": [2.04, 2.05, 2.05, 2.06, 2.14, 2.14]}, "by_charge": {"+1": {"is_settled": false, "nearest_atoms_Å": {"N": [2.41, 2.41, 2.46, 2.46, 2.55, 2.56]}, "guest_off_its_site_Å": 0.46, "largest_move_of_a_host_atom_Å": 0.82, "the_cell's_moment_μB": 0, "highest_filled_orbital": {"eV": -0.26, "percent_on_the_guest": 0}, "lowest_empty_orbital": {"eV": 2.22, "percent_on_the_guest": 0}}, "0": {"is_settled": false, "nearest_atoms_Å": {"N": [2.37, 2.37, 2.44, 2.44, 2.53, 2.53]}, "guest_off_its_site_Å": 0.39, "largest_move_of_a_host_atom_Å": 0.74, "the_cell's_moment_μB": 1, "moment_on_the_guest_μB": 0.0, "highest_filled_orbital": {"eV": 0.49, "percent_on_the_guest": 0}, "lowest_empty_orbital": {"eV": 2.47, "percent_on_the_guest": 0}}, "-3": {"is_settled": false, "nearest_atoms_Å": {"N": [2.24, 2.24, 2.37, 2.37, 2.42, 2.43]}, "guest_off_its_site_Å": 0.06, "largest_move_of_a_host_atom_Å": 0.36, "the_cell's_moment_μB": 0, "highest_filled_orbital": {"eV": -0.2, "percent_on_the_guest": 1}, "lowest_empty_orbital": {"eV": 2.82, "percent_on_the_guest": 0}}}}, "DD-RSH-CAM": {"moments_and_shares": "Hirshfeld's and Voronoi's, in our DFT code", "nearest_atoms_of_the_replaced_atom_Å": {"N": [2.04, 2.05, 2.05, 2.06, 2.14, 2.14]}, "by_charge": {"+1": {"is_settled": false, "nearest_atoms_Å": {"N": [2.42, 2.42, 2.46, 2.46, 2.55, 2.56]}, "guest_off_its_site_Å": 0.46, "largest_move_of_a_host_atom_Å": 0.83, "the_cell's_moment_μB": 0, "highest_filled_orbital": {"eV": -0.26, "percent_on_the_guest": 0}, "lowest_empty_orbital": {"eV": 2.37, "percent_on_the_guest": 0}}, "0": {"is_settled": false, "nearest_atoms_Å": {"N": [2.37, 2.37, 2.44, 2.44, 2.53, 2.53]}, "guest_off_its_site_Å": 0.39, "largest_move_of_a_host_atom_Å": 0.74, "the_cell's_moment_μB": 1, "moment_on_the_guest_μB": 0.0, "highest_filled_orbital": {"eV": 0.53, "percent_on_the_guest": 0}, "lowest_empty_orbital": {"eV": 2.56, "percent_on_the_guest": 0}}, "-3": {"is_settled": false, "nearest_atoms_Å": {"N": [2.24, 2.24, 2.37, 2.37, 2.42, 2.43]}, "guest_off_its_site_Å": 0.06, "largest_move_of_a_host_atom_Å": 0.36, "the_cell's_moment_μB": 0, "highest_filled_orbital": {"eV": -0.22, "percent_on_the_guest": 1}, "lowest_empty_orbital": {"eV": 2.86, "percent_on_the_guest": 0}}}}}, "structure": {"host": {"relaxed_in": "r²SCAN", "relaxed_by": "our DFT code", "cell": {"a": 3.872, "b": 10.262, "c": 10.298}, "sites": [["Ta", "4c", 0, 0.1966, 0.25], ["Ta", "8f", 0, 0.1334, 0.56], ["N", "4c", 0, 0.763, 0.25], ["N", "8f", 0, 0.047, 0.1187], ["N", "8f", 0, 0.3079, 0.0741]], "starting_structure": "a measured one from the Crystallography Open Database"}, "defect_in_r²SCAN": {"supercell_vectors_Å": [[0.0, -10.262, 0.0], [0.0, 0.0, 10.298], [-9.681, -5.131, 0.0]], "the_16_nearest_atoms_from_the_guest_by_charge_Å": {"+1, not settled": [["N", -0.02, -1.36, -1.97], ["N", 0.09, -1.36, 1.98], ["N", -2.05, 1.34, 0.0], ["N", 2.06, 1.32, 0.0], ["N", 0.01, 1.63, 1.98], ["N", 0.02, 1.63, -1.98], ["Ta", 0.02, 0.09, -3.24], ["Ta", 0.01, 0.09, 3.25], ["Ta", -1.93, 2.19, -1.89], ["Ta", -1.94, 2.19, 1.9], ["Ta", 1.97, 2.18, 1.9], ["Ta", 1.98, 2.18, -1.9], ["Ta", 0.02, -3.21, -1.84], ["Ta", 0.02, -3.21, 1.84], ["Ta", -3.85, 0.48, 0.0], ["Ta", 3.87, 0.48, 0.0]], "0, not settled": [["N", 0.02, -1.43, -1.87], ["N", 0.03, -1.43, 1.88], ["N", 2.07, 1.26, 0.0], ["N", -2.06, 1.27, 0.0], ["N", 0.01, 1.54, 2.0], ["N", 0.01, 1.54, -2.01], ["Ta", 0.01, -0.1, 3.26], ["Ta", 0.0, -0.1, -3.26], ["Ta", -1.92, 2.1, -1.91], ["Ta", -1.92, 2.1, 1.91], ["Ta", 1.94, 2.09, 1.92], ["Ta", 1.94, 2.09, -1.91], ["Ta", 0.02, -3.28, 1.83], ["Ta", 0.02, -3.28, -1.83], ["Ta", -3.85, 0.41, 0.0], ["Ta", 3.86, 0.41, 0.0]], "-3, not settled": [["N", 0.05, -1.6, -1.56], ["N", 0.06, -1.6, 1.56], ["N", -2.12, 1.02, 0.0], ["N", 2.13, 1.01, 0.0], ["N", 0.01, 1.31, 2.04], ["N", 0.01, 1.32, -2.04], ["Ta", -1.91, 1.79, -1.95], ["Ta", -1.91, 1.79, 1.95], ["Ta", 1.94, 1.79, 1.95], ["Ta", 1.94, 1.79, -1.95], ["Ta", 0.02, -0.66, 3.25], ["Ta", 0.02, -0.66, -3.25], ["N", -1.92, -0.02, -3.36], ["N", -1.92, -0.02, 3.36], ["Ta", -3.89, 0.11, 0.0], ["N", 1.97, -0.02, -3.36]]}}}, "notes": {"on all the methods": ["Charges from +1 to −3 were calculated, in a supercell of 80 atoms whose images lie 10.3 Å apart. There, at one mean-value k-point, away from Γ, VASP relaxed 116 defect structures with PBEsol, and then, with r²SCAN, the best at each charge that the defect held. A relaxation stops, often at its first step in the second functional, once it is predicted to gain under 4 meV more in the first or 8 meV in the second (16 after its first step), and that gain is counted. One that runs out of steps may have up to 50 meV left. The size correction (after Kumagai and Oba) uses a static permittivity of 34 to 57 by axis. Of the structures in PBEsol, 32 began from random distortions on the reported site, at charges of +1, 0, −1 and −3. Where PBEsol left other forms near the best there, the lowest few were relaxed in r²SCAN too. That stage found no clearly lower state that is counted. Since the first supercell's size can decide between close structures, three more of them, at charges of +1 and 0, were relaxed in r²SCAN in a larger one too. No clearly lower state came of that. Each of two sites of Ta had its own search through the charges. The numbers here are for the site Ta1, on which the defect costs least in PBEsol at a charge of −3.", "The levels on the other site are only for information, and are from r²SCAN's energies in the first supercell, counted from HSE06's valence-band top. On Ta2 it costs 0.14 eV more in mid-gap, and has (+3/−1) at 0.99 eV; (−1/−3) at 1.51 eV.", "This Sr has no valence electron left to give once the defect's charge is −3, so at +1 the further holes are on the host's atoms.", "At a charge of +1 and 0 the larger supercell changed the energy by far more than is usual, so the two cells may have relaxed to different structures, and the energies and levels there are less sure. The capture's numbers may then be far off, since its energy includes that change, and its relaxation is the first cell's.", "Only the nearest neighbours are listed, so longer bonds may be left out.", "An element's sites are numbered in the order in which the structure lists them.", "Every value leaves out spin–orbit coupling, which in r²SCAN hardly changes the host's gap.", "The host was relaxed with its symmetry kept. On a coarser k-mesh that both codes took, VASP's gap with the supercell's PAW files differs from our DFT code's in HSE06 by −0.074 eV (−3.2%), and in DD-RSH-CAM by −0.147 eV (−6.4%). The conduction-band bottom is set by our DFT code's gap, so depths below it from VASP's cells would change by as much against VASP's own.", "DD-RSH-CAM's share of exact exchange comes from the electronic permittivity in r²SCAN, and wasn't made self-consistent. Fitted to the screening in the random-phase approximation on r²SCAN's bands, its inverse range is 1.43 Å⁻¹.", "The search can still miss a lower structure. In 91 settled defects of a random sample, twelve further random starting structures at each charge that they held lowered the least energy at some Fermi level by over 0.1 eV in 11, in r²SCAN's first supercell. The median of those falls was 0.4 eV (17% of the gap), and the largest 1.9 eV. Counting unstable charges too, 27 of 424 states fell by over 0.1 eV. This record's values include no such further random structures.", "To scale any error here, 0.1 eV is 4.4% of this crystal's gap in HSE06. The tests and other runs of ours that the methods' notes cite mostly used earlier builds of the programs."], "on r²SCAN": ["Aligned by the mean electrostatic potential, HSE06's valence-band top lies 0.42 eV below r²SCAN's, and its conduction-band bottom 0.26 eV above r²SCAN's, whose gap is 1.58 eV with the supercell's settings. Unless it is said below, a deep level stays put while those edges move, so its depth changes by that edge's shift.", "With r²SCAN, VASP also relaxed the states that are stable or nearly so in a larger supercell, of 160 atoms whose images lie 12.9 Å apart, and corrected them likewise. That changed their energies by +1.50 eV at +1, +0.75 eV at 0, +0.46 eV at −1 and −0.08 eV at −3. The results include those changes, while the structures and the relaxation that follows a capture are the first cell's. Any other charge takes the change of the nearest one that was repeated. Counting from the valence-band top, the first cell alone gave (+1/0) at 1.12 eV; (0/−3) unsettled at 1.36 eV. A still larger cell might move (+1/0) and the formation energy by up to as much again, either way.", "At a charge of −3, it has 6 N at 2.24 to 2.43 Å, where Ta had 6 N at 2.05 to 2.14 Å. At a charge of 0, with one unpaired electron and 78% of the atoms' spin on two N, it has 6 N at 2.36 to 2.53 Å, where Ta had 6 N at 2.05 to 2.14 Å, and lies 0.4 Å off the site, and 4 N atoms have moved 0.6 to 0.7 Å away from the defect's site, and two N have formed a bond of 1.36 Å. At a charge of +1, it has 6 N at 2.39 to 2.56 Å, where Ta had 6 N at 2.05 to 2.14 Å, and lies 0.5 Å off the site, and 4 N atoms have moved 0.7 to 0.8 Å away from the defect's site, and two N have formed a bond of 1.24 Å.", "By these energies the crystal can't form from N₂ at 1000 K and 1 bar (−1.03 eV for N), so the growth that needs the least of that gas is taken, whether or not it is the best.", "The following capture's numbers are only for information, and aren't settled, since the energy of one of its two charges isn't. At a charge of −1 the defect can capture a hole from the valence-band top, which frees 1.23 eV. The atoms then move, by 2.4 amu^½ Å in mass-weighted distance, and give 0.72 eV to phonons, so the emission peaks at 0.51 eV. Of that relaxation, 0.12 eV is the correction for the cell's size, mostly for the ions' polarisation beyond it. The motion and its forces are only those within the cell. By the forces that set off that motion, the phonons' mean energy is 74 meV, and so the Huang–Rhys factor is 9.7. That makes the band 0.54 eV wide at half its height in the cold, and 0.58 eV at 300 K. The two states' parabolas cross 0.09 eV up, which is the classical barrier to capture without light. Any error in HSE06's gap passes into these energies. This capture is at the level (0/−1), 1.23 eV above the valence-band top and 1.05 eV below the conduction-band bottom. That isn't among the levels above, since the state at a charge of −1 misses being stable by 0.14 eV where it comes nearest. In that state, it has 6 N at 2.33 to 2.51 Å, where Ta had 6 N at 2.05 to 2.14 Å, and lies 0.3 Å off the site, and two N have formed a bond of 1.45 Å.", "These further numbers aren't settled. A state at a charge of −2 isn't counted, since a carrier might trap itself more deeply. If it is counted, then by r²SCAN's own states, at +1, 0, −1, −2 and −3, (−2/−3) lies 0.12 eV inside the valence band, and (0/−3) lies 1.09 eV above the valence-band top. A carrier in a wide orbital is counted from its band edge there, and moves with it from r²SCAN to HSE06. The energy of a hole in a wide orbital depends on the cell. At its one k-point, the perfect crystal's highest filled level lies 0.22 eV below the valence-band top. At a charge of −2 the search for a trapped hole found one that is bound by 0.43 eV, but only 20% of it lies on its leading atom. The distortion that traps the hole costs 0.64 eV, so that its light would peak at 1.20 eV.", "The closed shell at a charge of −1 came out unstable beside a stable open one, from whose structure it may not have been started. So a lower form or spin of it may have been missed, and its energy and levels aren't settled. That charge may be the lowest in mid-gap, so the energy there isn't settled. A charge of −2 may be stable too, since there is only a bound on its energy.", "These numbers aren't settled, and are only for information. The charges that came out stable are +1, 0 and −3. With the Fermi level at the valence-band top, the formation energy came out at 6.54 eV at a charge of −1. Counted from the valence-band top, the runs put the level (0/−3) at 1.09 eV. In mid-gap the formation energy came out at 5.18 eV.", "The level (+1/0) lies inside r²SCAN's own valence band, and would leave the gap if it moved with that edge to HSE06's.", "The chemical potentials rest on energies at 0 K in r²SCAN, by our DFT code, of the elements, the host and any competing phases, each relaxed within its symmetry and searched for lower magnetic states in small cells. Those phases were picked from lists of known and predicted crystals by earlier calculations and learned potentials' estimates, so one may have been missed. Unmeasured cells that seem to be only the host with a little of the guest weren't counted.", "The potentials depend on a compound of which our lists have no measured structure. If it isn't really so stable, the defect would usually cost less."], "on HSE06": ["Our DFT code then relaxed the perfect cell and six of the defect's structures in HSE06, on the same lattice. The perfect cell's atoms moved by up to 0.01 Å, which gained 0.03 eV, and the defect's structures were given the same moves beforehand. The valence-band top and the gap of 2.27 eV are HSE06's by our DFT code for the crystal's own cell, whose atoms were relaxed likewise, but on a k-mesh and with its symmetry kept. That hardly changed the gap.", "The study in r²SCAN has these doubts. The closed shell at a charge of −1 came out unstable beside a stable open one, from whose structure it may not have been started. So a lower form or spin of it may have been missed, and its energy and levels aren't settled. That charge may be the lowest in mid-gap, so the energy there isn't settled. A charge of −2 may be stable too, since there is only a bound on its energy. But for a further hole, the hybrid started only from its structures, so a level beside a charge of −1 isn't settled here either.", "At each structure's end our DFT code searched for a lower electronic state, with the net spin free. The atoms were held in that search, so it can miss a state that is lower only once they have moved. For the states that count it found none more than 0.03 eV lower.", "At a charge of +1 the defect was also relaxed from this hybrid's state at a charge of 0, with a further hole put on another N nearby, which gave no clearly lower state with that hole trapped.", "With r²SCAN, VASP also relaxed the states that are stable or nearly so in a larger supercell, of 160 atoms whose images lie 12.9 Å apart, and corrected them likewise. That changed their energies by +1.50 eV at +1, +0.75 eV at 0, +0.46 eV at −1 and −0.08 eV at −3. HSE06 wasn't run in that cell, and its energies at those charges are given the same changes. A still larger cell might move a level by up to as much again, either way. Any other charge takes the change of the nearest one that was repeated.", "As the Fermi level rises through the gap, the defect's charge seems to go from +1 to 0, then −3. (+1/0) isn't settled, and came out 0.52 eV above the valence-band top and 1.75 eV below the conduction-band bottom. (0/−3) isn't settled: at a charge of −2, the search for a trapped hole found, as its lowest, one that has at most a quarter of its orbital on any one atom, and whose depth this method can't give. Such a carrier can still be a small polaron that one atom shares with its neighbours. By r²SCAN or r²SCAN+rVV10, with the self-interaction taken out, most that we examined had over two thirds of their orbital on seven atoms. Whatever that state's energy, the charges −1 and −3 cross 1.15 eV above the valence-band top and 1.12 eV below the conduction-band bottom. The charge of 0 may not be stable at all, since the state at a charge of −2 may lie lower.", "Counting from the valence-band top, the study from r²SCAN's energies, in the same gap, has (+1/0) at 0.36 eV; (0/−3) unsettled at 1.09 eV. Not all of that study's levels are settled.", "At a charge of −3, it has 6 N at 2.24 to 2.43 Å, where Ta had 6 N at 2.05 to 2.14 Å. At a charge of 0, with one unpaired electron and 71% of the atoms' spin on two N, it has 6 N at 2.37 to 2.53 Å, where Ta had 6 N at 2.05 to 2.14 Å, and lies 0.4 Å off the site, and 4 N atoms have moved 0.6 to 0.7 Å away from the defect's site, and two N have formed a bond of 1.32 Å. At a charge of +1, it has 6 N at 2.41 to 2.56 Å, where Ta had 6 N at 2.05 to 2.14 Å, and lies 0.5 Å off the site, and 4 N atoms have moved 0.7 to 0.8 Å away from the defect's site, and two N have formed a bond of 1.23 Å.", "The defect's own relaxation in HSE06 gained 0.06 eV at +1, 0.07 eV at 0, 0.03 eV at −1 and 0.02 eV at −3.", "The following capture's numbers are only for information, and aren't settled, since one of its two states isn't counted as stable. At a charge of −1 the defect can capture a hole from the valence-band top, which frees 1.38 eV. The atoms then move, by 2.7 amu^½ Å in mass-weighted distance, and give 0.87 eV to phonons, so the emission peaks at 0.52 eV. Of that relaxation, 0.12 eV is the correction for the cell's size, mostly for the ions' polarisation beyond it. The motion and its forces are only those within the cell. By the forces that set off that motion, the phonons' mean energy is 82 meV, and so the Huang–Rhys factor is 11. That makes the band 0.63 eV wide at half its height in the cold, and 0.66 eV at 300 K. The two states' parabolas cross 0.08 eV up, which is the classical barrier to capture without light. Any error in HSE06's gap passes into these energies. This capture is at the level (0/−1), 1.38 eV above the valence-band top and 0.89 eV below the conduction-band bottom. That isn't among the levels above, since the state at a charge of −1 misses being stable by 0.15 eV where it comes nearest. In that state, it has 6 N at 2.34 to 2.51 Å, where Ta had 6 N at 2.05 to 2.14 Å, and lies 0.3 Å off the site, and two N have formed a bond of 1.45 Å.", "These further numbers aren't settled. A state at a charge of −2 isn't counted, since a carrier is held only weakly or loosely, and a distortion that wasn't calculated might trap it. If it is counted, then by HSE06's own states, at +1, 0, −1, −2 and −3, the metastable (−2/−3) lies 0.19 eV above the valence-band top, (0/−3) lies 1.04 eV below the conduction-band bottom and the uncounted state at a charge of −2 misses being stable by 1.04 eV.", "The search can miss holes that are trapped on separate anions, and the hybrid was given a further start for them only where its notes say so, on one choice of atoms. So a state with several holes may lie lower than any here, by some tenths of an eV or more, which would move or add levels on the valence band's side."], "on DD-RSH-CAM": ["Our DFT code then relaxed the perfect cell and six of the defect's structures in DD-RSH-CAM, on the same lattice. The perfect cell's atoms moved by up to 0.01 Å, which gained 0.04 eV, and the defect's structures were given the same moves beforehand. The valence-band top and the gap of 2.31 eV are DD-RSH-CAM's by our DFT code for the crystal's own cell, whose atoms were relaxed likewise, but on a k-mesh and with its symmetry kept. That widened the gap by 0.01 eV. DD-RSH-CAM's share of exact exchange falls from 100% at short range to 11% at long range, which is the inverse of the crystal's electronic permittivity, and is half way between at 0.3 Å. Where a band edge is made of d levels whose shell isn't full, DD-RSH-CAM's gap can be far too wide: by 1 to 3 eV in the monoxides from MnO to NiO (Liu et al., 2020, J. Phys.: Condens. Matter 32, 015502). In our tests it is 0.7 eV too wide in TiO₂, whose shell is empty, and in LiCoO₂, whose cobalt has no moment, it is 6.5 eV where HSE06 gives 4.2.", "The study in r²SCAN has these doubts. The closed shell at a charge of −1 came out unstable beside a stable open one, from whose structure it may not have been started. So a lower form or spin of it may have been missed, and its energy and levels aren't settled. That charge may be the lowest in mid-gap, so the energy there isn't settled. A charge of −2 may be stable too, since there is only a bound on its energy. But for a further hole, the hybrid started only from its structures, so a level beside a charge of −1 isn't settled here either.", "At each structure's end our DFT code searched for a lower electronic state, with the net spin free. The atoms were held in that search, so it can miss a state that is lower only once they have moved. For the states that count it found none more than 0.03 eV lower.", "At a charge of +1 the defect was also relaxed from this hybrid's state at a charge of 0, with a further hole put on another N nearby, which gave no clearly lower state with that hole trapped.", "With r²SCAN, VASP also relaxed the states that are stable or nearly so in a larger supercell, of 160 atoms whose images lie 12.9 Å apart, and corrected them likewise. That changed their energies by +1.50 eV at +1, +0.75 eV at 0, +0.46 eV at −1 and −0.08 eV at −3. DD-RSH-CAM wasn't run in that cell, and its energies at those charges are given the same changes. A still larger cell might move a level by up to as much again, either way. Any other charge takes the change of the nearest one that was repeated.", "As the Fermi level rises through the gap, the defect's charge seems to go from +1 to 0, then −3. (+1/0) isn't settled, and came out 0.62 eV above the valence-band top and 1.69 eV below the conduction-band bottom. (0/−3) isn't settled: at a charge of −2, the search for a trapped hole found, as its lowest, one that has at most a quarter of its orbital on any one atom, and whose depth this method can't give. Such a carrier can still be a small polaron that one atom shares with its neighbours. By r²SCAN or r²SCAN+rVV10, with the self-interaction taken out, most that we examined had over two thirds of their orbital on seven atoms. Whatever that state's energy, the charges −1 and −3 cross 1.23 eV above the valence-band top and 1.08 eV below the conduction-band bottom. The charge of 0 may not be stable at all, since the state at a charge of −2 may lie lower.", "Counting from the valence-band top, the study from r²SCAN's energies, in HSE06's gap of 2.3 eV, has (+1/0) at 0.36 eV; (0/−3) unsettled at 1.09 eV. That puts (+1/0) 1.91 eV below HSE06's conduction-band bottom. Not all of that study's levels are settled.", "At a charge of −3, it has 6 N at 2.24 to 2.43 Å, where Ta had 6 N at 2.05 to 2.14 Å. At a charge of 0, with one unpaired electron and 72% of the atoms' spin on two N, it has 6 N at 2.37 to 2.53 Å, where Ta had 6 N at 2.05 to 2.14 Å, and lies 0.4 Å off the site, and 4 N atoms have moved 0.6 to 0.7 Å away from the defect's site, and two N have formed a bond of 1.31 Å. At a charge of +1, it has 6 N at 2.42 to 2.56 Å, where Ta had 6 N at 2.05 to 2.14 Å, and lies 0.5 Å off the site, and 4 N atoms have moved 0.7 to 0.8 Å away from the defect's site, and two N have formed a bond of 1.22 Å.", "The defect's own relaxation in DD-RSH-CAM gained 0.08 eV at +1, 0.09 eV at 0, 0.05 eV at −1 and 0.02 eV at −3.", "The following capture's numbers are only for information, and aren't settled, since one of its two states isn't counted as stable. At a charge of −1 the defect can capture a hole from the valence-band top, which frees 1.49 eV. The atoms then move, by 2.6 amu^½ Å in mass-weighted distance, and give 0.77 eV to phonons, so the emission peaks at 0.72 eV. Of that relaxation, 0.12 eV is the correction for the cell's size, mostly for the ions' polarisation beyond it. The motion and its forces are only those within the cell. By the forces that set off that motion, the phonons' mean energy is 82 meV, and so the Huang–Rhys factor is 9.4. That makes the band 0.59 eV wide at half its height in the cold, and 0.62 eV at 300 K. The two states' parabolas cross 0.17 eV up, which is the classical barrier to capture without light. Any error in DD-RSH-CAM's gap passes into these energies. This capture is at the level (0/−1), 1.49 eV above the valence-band top and 0.82 eV below the conduction-band bottom. That isn't among the levels above, since the state at a charge of −1 misses being stable by 0.17 eV where it comes nearest. In that state, it has 6 N at 2.34 to 2.51 Å, where Ta had 6 N at 2.05 to 2.14 Å, and lies 0.3 Å off the site, and two N have formed a bond of 1.42 Å.", "These further numbers aren't settled. A state at a charge of −2 isn't counted, since a carrier is held only weakly or loosely, and a distortion that wasn't calculated might trap it. If it is counted, then by DD-RSH-CAM's own states, at +1, 0, −1, −2 and −3, the metastable (−2/−3) lies 0.28 eV above the valence-band top, (0/−3) lies 0.99 eV below the conduction-band bottom and the uncounted state at a charge of −2 misses being stable by 1.03 eV.", "The search can miss holes that are trapped on separate anions, and the hybrid was given a further start for them only where its notes say so, on one choice of atoms. So a state with several holes may lie lower than any here, by some tenths of an eV or more, which would move or add levels on the valence band's side."]}, "run_times": ["HSE06 single point, with a search for lower states, in our DFT code, 2 runs (80 atoms): 618 to 642 s each on 8 vCPUs (AMD EPYC).", "HSE06 relaxation, with a search for lower states, in our DFT code, 7 runs (80 atoms): 414 to 5,563 s each on 8 vCPUs (AMD EPYC, Intel Xeon).", "HSE06 band edges of the host in our DFT code (16 atoms): 33 s on 16 vCPUs (AMD EPYC).", "HSE06 relaxation of the host's own cell in our DFT code (16 atoms): 104 s on 8 vCPUs (AMD EPYC).", "HSE06 band edges of the host in our DFT code (16 atoms): 78 s on 8 vCPUs (AMD EPYC).", "DD-RSH-CAM single point, with a search for lower states, in our DFT code, 2 runs (80 atoms): 937 to 1,135 s each on 8 vCPUs (AMD EPYC, Intel Xeon).", "DD-RSH-CAM relaxation, with a search for lower states, in our DFT code, 7 runs (80 atoms): 778 to 4,746 s each on 8 vCPUs (AMD EPYC, Intel Xeon).", "DD-RSH-CAM band edges of the host in our DFT code (16 atoms): 43 s on 16 vCPUs (AMD EPYC).", "DD-RSH-CAM relaxation of the host's own cell in our DFT code (16 atoms): 138 s on 8 vCPUs (AMD EPYC).", "DD-RSH-CAM band edges of the host in our DFT code (16 atoms): 245 s on 8 vCPUs (Intel Xeon).", "HSE06 single point of a reference in our DFT code, 2 runs (1 atoms): 29 to 34 s each on 8 vCPUs (AMD EPYC).", "r²SCAN single point, with a search for lower states, in our DFT code, 4 runs (80 atoms): 58 to 332 s each on 8 vCPUs (AMD EPYC, Intel Xeon).", "r²SCAN single point of a reference in our DFT code, 2 runs (1 atoms): 5 to 7 s each on 8 vCPUs (AMD EPYC)."]}